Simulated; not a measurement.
{"formula": "SnTe2", "space_group": "I-42d", "property": "refractive index and optical absorption", "method": {"name": "r²SCAN+rVV10 by independent particles, moved to HSE06's gap, without excitons, local fields, phonons or spin–orbit coupling", "program": "dft", "known_error": "In our tests on 54 crystals with direct gaps over 1.2 eV, it missed the refractive index measured below the gap by 3% on average, while Abbe numbers were about a quarter too high, and absorption near the edge was often only half the measured."}, "notes": ["If p, d or f levels of Te form a band edge, spin–orbit coupling mixes them, which can brighten a weak or forbidden transition, though not one that parity forbids, and can shrink the spread between polarisations.", "The remaining notes are on the crystal's structure and ground state.", "Without spin–orbit coupling, a narrow gap in r²SCAN+rVV10 of a compound of Sb, Te, Hg or Tl can be too wide as well as too narrow.", "With spin–orbit coupling a gap in r²SCAN+rVV10 is usually too narrow, so it needn't be nearer the real one than the gap without."], "caution": "Some of these results are doubtful; see the notes after them.", "structure": {"cell": {"a": 6.184, "c": 11.783}, "sites": [["Sn", "4a", 0, 0, 0], ["Te", "8d", 0.2852, 0.25, 0.125]], "relaxed_in": "r²SCAN+rVV10", "starting_structure": "a calculated one from the Open Quantum Materials Database"}, "values": {"refractive_index_at_long_wavelengths": 3.21, "electronic_permittivity": 10.3, "refractive_index_at_589_nm": 4.07, "refractive_index_at_589_nm_by_polarisation": {"across c": 4.5, "along c": 3.12}, "birefringence_at_long_wavelengths": 0.021, "birefringence_at_589_nm": 1.379, "abbe_number": null, "onset_of_direct_absorption_at_1_per_μm_eV": 1.65, "onset_above_band_gap_eV": 0.67, "onset_of_direct_absorption_at_10_per_μm_eV": 1.85, "direct_absorption_at_589_nm_per_μm": 36, "efficiency_of_an_ideal_solar_cell_0.5_μm_thick_by_direct_absorption_percent": 15.4}, "ground_state": {"method": "r²SCAN+rVV10", "program": "dft", "energy_above_hull_meV_per_atom": 64, "magnetic_order": "none"}, "notes_on_the_results": {"notes": ["Every transition is moved up by 0.41 eV, which makes the least direct gap 1.42 eV, as in HSE06. The band gap in HSE06 is 0.97 eV, and without phonons nothing is absorbed between the two.", "The transition across r²SCAN+rVV10's least direct gap, at Γ, is forbidden or nearly so: its Kane energy 2|p|²/m is under 0.01 eV. The first transition at that point whose mean Kane energy is 1 eV or more lies 0.12 eV higher.", "Some polarisation reaches 1 per μm at 1.58 eV, and at 1.69 eV all of them do, a spread of 0.11 eV. By axis, it is first reached at 1.69 eV across c and 1.58 eV along c.", "Up to 8 eV, the mean ε₂, smoothed by 0.1 eV, has peaks of 13 at 2.1 eV, 14 at 4.5 eV and 5.6 at 7.7 eV.", "Light of 589 nm lies above the direct gap, so the index there is the real part of a complex one, which we haven't tested and which can change fast with the wavelength. The mean index doesn't rise from 656 nm to 486, where it is 5.00 and 2.88, so it has no Abbe number.", "Sunlight (AM1.5G) offers 49.7 mA/cm² above the band gap of 0.97 eV, of which a film 500 nm thick on a mirror, with no reflection at its front, absorbs 25.2 by direct transitions. With only the radiative loss of a perfect absorber with that gap, a film's efficiency would be 15.4%. With so indirect a gap a real film also absorbs with a phonon's help, as silicon does, and could be far more efficient.", "Spin–orbit coupling, which is left out, narrows the least direct gap by 0.38 eV, and may move the onsets by as much. A solar cell's efficiency could be far from this one.", "The onsets share the error of HSE06's gap. In our tests on 27 semiconductors to which it gave under 1 eV, HSE06 missed the measured gap by 0.2 eV on average.", "The remaining notes are on the crystal's structure and ground state.", "Another structure of this formula, one built by analogy with a form of SnS₂, in space group P6_3mc, lies 21 meV per atom below the crystal."]}, "run_times": {"this_property": ["HSE06 single point with band energies (6 atoms, 75 k-points, bands at 4 k-points): 23 s on 16 vCPUs (Intel Xeon).", "r²SCAN+rVV10 single point with independent-particle optics (6 atoms, 147 k-points, 85 bands, k·p interpolation between the k-points): 49 s on 4 vCPUs (Intel Xeon).", "r²SCAN+rVV10 single point with independent-particle optics (6 atoms, 147 k-points, 1 k-point for the optics, 11 empty bands): 32 s on 4 vCPUs (Intel Xeon).", "Together these used 12 vCPU-minutes."]}}